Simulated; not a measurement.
{"step": "SiH2Cl2* → SiH2Cl* + Cl*", "face": "Ti₅Si₃(0001)", "about": "Part of a network of reactions for the thermal atomic layer deposition of Ti5Si3 on itself. The slab was cut from the crystal at rev-vdW-DF2's lattice (a = 7.444, c = 5.105 Å), and is 7.7 Å thick, with its lowest 53% of atoms held and Si and Ti outermost. In rev-vdW-DF2 it had the lowest surface energy of 13 endings of 3 low-index faces that aren't polar, each in its smallest cell, at chemical potentials midway between those of the film's equilibria with its two neighbouring solids. It's a magnet in rev-vdW-DF2, with up to 0.3 μB on an atom, and the learned potentials that proposed its structures take no spin. In rev-vdW-DF2's tests of this slab with Cl, CO and an adatom, a finer k-mesh than the energies' moved an energy of adsorption by up to 0.005 eV (0.2%), and more held layers by 0.08 eV (3.8%), where the percentages are of those energies' mean size. The moments lie in the slab's held underside, and the calculated crystal has none. They vary by a few μB a cell with the method and the k-mesh, at little cost in energy. r²SCAN+rVV10 would make the clean slab a stronger magnet, and 10 meV an atom lower than without spin, but that state isn't used.", "method": "Plane-wave PAW DFT in our DFT code. rev-vdW-DF2 made the structures and vibrations, from starts that learned potentials proposed, and r²SCAN+rVV10, optB88-vdW and RPBE are single points on those structures. optB88-vdW is close kin to rev-vdW-DF2, so their agreement shows little, and RPBE has no dispersion, so it binds large fragments too weakly. A star marks what is adsorbed. Each fragment is alone in its cell on a clean face, where a film that grows is crowded and rough. Energies are electronic, with no zero-point energy unless they say so. The slab is Ti54Si36, with its lowest 48 atoms held, in a cell of 1.44 nm² by 25 Å, with a dipole correction. Its k-mesh is 2×2 shifted for structures and 3×3 shifted for energies, which are extrapolated from a Gaussian smearing of 0.2 eV. Each energy had a search for lower electronic states. rev-vdW-DF2's also tested for a magnet, and the other methods have spin only where it found one. Wavenumbers are with the slab held still, so by the reduced mass the stretch of a bond to one of its atoms is too low, by up to about half where that atom is much the lighter. Reactants and products are each at their lowest found, and apart, from runs that aren't among those timed here. For a metal complex that any cycle doses, a whole silane, H2, O2, O3 and N2O, that is only among the forms in which it lands from the gas. Free molecules and solids were relaxed in rev-vdW-DF2 too, in cells and meshes of their own, and each method has one cutoff for them and the slab. Atoms count as bonded within 1.22 times the sum of their covalent radii plus 0.1 Å, and hollows of different stacking aren't told apart.", "search": "The learned potential PET-MAD began 18 scans and 40 guesses with the bonds half made, and refined the lowest, which it also tried at 24 other places. Another learned potential climbed from 32 copies of the lowest tops. DFT tried 3 of the lowest paths, and a lower one may exist. Moves between sites and conformers are taken to be faster than the step. One calculator jumped between all these structures, which is the likely cause of any warning on its trajectory's energy.", "known_errors": ["Against 15 barriers of small molecules on Ru, Rh, Ir and NiAl, derived from measurements (three are those of functionals that match molecular beams, one of them RPBE), the mean absolute error was 0.41 eV (46% of the mean size) in rev-vdW-DF2, 0.50 (55%) in r²SCAN+rVV10, 0.35 (39%) in optB88-vdW and 0.16 (18%) in RPBE. On average rev-vdW-DF2 put the 7 from the gas 0.56 eV (77%) too low, the 5 splittings on the surface 0.29 eV (31%) too low and the 3 recombinations 0.28 eV (22%) too high. In rev-vdW-DF2, 29 differences between them of over 0.2 eV (0.87 on average) were 58% off, and 86% had the right sign. So rev-vdW-DF2 missed our pass mark (0.2 eV and 25%, with differences under 50% off and 85% right in sign). RPBE met it. Trends between faces are barely tested. No measured case had a halogen, a precursor or a large ligand, or was on Mo or a silicide.", "A random 162 steps were searched again on PET-MAD alone, about three times as hard and from another seed. In rev-vdW-DF2 its top was over 0.1 eV lower (about 14% of a typical barrier) in 24, and that much higher in 11. Only 10 of the lower ones were converged saddles that lead to the products, and those were at most 0.5 eV lower.", "As a test of the program alone, VASP made r²SCAN+rVV10 single points on the same structures for 1099 steps of smaller fragments without spin. Its barriers differed from our DFT code's by a mean 0.004 eV (0.6% of their mean size), and by at most 0.03."], "outcome": "The top is a saddle that was converged on DFT's forces, with a negative curvature along its mode. DFT relaxations from its two sides gave the structures before and after it. Those could stop at 0.05 eV/Å, so either may be a shelf and no true minimum.", "top_above_the_reactants_eV": {"rev-vdW-DF2": 0.06, "r²SCAN+rVV10": 0.09, "optB88-vdW": 0.05, "RPBE": 0.06, "range": "0.04 eV, of values near zero (0.04 eV without RPBE)"}, "top_above_the_free_molecule_eV": {"rev-vdW-DF2": -2.64, "r²SCAN+rVV10": -2.74, "optB88-vdW": -2.55, "RPBE": -1.61, "range": "1.13 eV, 47% of their mean size (0.19 eV without RPBE)", "signs": "agree"}, "reaction_energy_eV": {"rev-vdW-DF2": -1.69, "r²SCAN+rVV10": -1.73, "optB88-vdW": -1.67, "RPBE": -1.35, "range": "0.38 eV, 24% of their mean size (0.06 eV without RPBE)", "signs": "agree"}, "rates": {"about": "By transition-state theory, at kT/h over the highest in free energy of the top and the two sides, with no tunnelling, diffusion or count of equivalent paths. Where two fragments meet, a constant is per site, and is to be multiplied by both coverages. The adsorbate's atoms vibrate harmonically on a rigid slab, with imaginary modes and those under 50 cm⁻¹ raised to that, which understates the entropy of what is loosely bound.", "°C": [200, 300, 400], "forward": {"rev-vdW-DF2_zero_point_change_to_the_top_eV": -0.02, "rev-vdW-DF2_prefactor_over_the_top_at_300_°C_per_s": "5.8e+12", "log10_rate_constant_per_s": {"rev-vdW-DF2": [12.3, 12.4, 12.5], "r²SCAN+rVV10": [12.0, 12.1, 12.2], "optB88-vdW": [12.4, 12.5, 12.6], "RPBE": [12.3, 12.4, 12.5], "range": [0.4, 0.4, 0.4], "range_without_RPBE": [0.4, 0.4, 0.4]}}, "backward": {"rev-vdW-DF2_zero_point_change_to_the_top_eV": 0.0, "rev-vdW-DF2_prefactor_over_the_top_at_300_°C_per_s": "9.6e+12", "log10_rate_constant_per_s": {"rev-vdW-DF2": [-5.6, -2.4, -0.1], "r²SCAN+rVV10": [-6.5, -3.1, -0.7], "optB88-vdW": [-5.3, -2.1, 0.1], "RPBE": [-2.2, 0.5, 2.3], "range": [4.3, 3.6, 3.0], "range_without_RPBE": [1.2, 1.0, 0.8]}}, "from_the_gas": {"about": "Of an ideal gas that is trapped at every collision, and then either leaves or takes this step, on 15 sites a nm².", "collisions_per_site_and_s_at_10_Pa": [8000.0, 7300.0, 6700.0], "log10_chance_per_collision": {"rev-vdW-DF2": [0.0, 0.0, 0.0], "r²SCAN+rVV10": [0.0, 0.0, 0.0], "optB88-vdW": [0.0, 0.0, 0.0], "RPBE": [0.0, 0.0, 0.0], "range": [0.0, 0.0, 0.0], "range_without_RPBE": [0.0, 0.0, 0.0]}}}, "in_rev-vdW-DF2": {"apart": {"SiH2Cl2*": "Cl to 1 Ti; Si to 3 Ti; H to 1 Ti (×2)", "Cl*": "Cl to 3 Ti", "SiH2Cl*": "Si to 3 Ti; Cl to 1 Ti"}, "along_the_path": {"before": {"eV_against_the_top_on_the_structures_mesh": -0.06, "parting_Cl1–Si2_Å": 2.27, "bonded": "Cl to 1 Ti; Si to 3 Ti; H to 1 Ti (×2)"}, "top": {"eV_against_the_top_on_the_structures_mesh": 0.0, "parting_Cl1–Si2_Å": 2.74, "bonded": "Cl to 1 Ti; Si to 1 Si and 3 Ti; H to 1 Ti (×2)"}, "after": {"eV_against_the_top_on_the_structures_mesh": -0.01, "parting_Cl1–Si2_Å": 3.04, "bonded": "Cl to 1 Ti; Si to 1 Si and 3 Ti; H to 1 Ti (×2)"}}, "at_the_top": {"bonds_to_the_slab_Å": {"Cl1–Ti(s)": [2.31], "Si2–Ti(s)": [2.48, 2.48, 2.96], "Si2–Si(s)": [2.83], "H3–Ti(s)": [1.85], "H4–Ti(s)": [1.85]}, "own_bonds_Å": {"Si2–H3": 1.64, "Si2–H4": 1.64, "Si2–Cl5": 2.07}, "bader_charge_e": -1.2, "bader_charges_e": {"Cl1": -0.59, "Si2": 1.3, "H3": -0.6, "H4": -0.6, "Cl5": -0.72}, "work_function_eV": {"clean": 4.54, "with_it": 5.02}, "d_band_centre_of_the_bonded_atoms_when_clean_eV": 0.95, "moment_of_the_cell_μB": {"clean": 2.07, "with_it": 0.16}, "largest_move_of_a_slab_atom_Å": 0.33, "wavenumbers_cm-1": "49i 64 79 86 149 215 271 284 465 479 547 1344 1392 1424 1425", "structure_Å": "Cl1 0.00 0.00 2.43; Si2 2.29 -1.32 1.70; H3 1.62 -2.82 1.65; H4 3.25 0.01 1.64; Cl5 2.75 -1.59 3.71; Ti(s) 0.12 -0.07 0.12; Ti(s) 1.70 -2.79 -0.20; Ti(s) 3.27 -0.07 -0.20; Si(s) 4.23 -2.44 -0.02"}}, "doubts": ["Some of these results are doubtful; see the notes after them."], "notes_on_the_results": {"doubts": ["SiH2Cl2* has no spin in r²SCAN+rVV10, which would make the slab a stronger magnet. Its energy includes rev-vdW-DF2's change with spin less the clean slab's, of -0.01 eV.", "SiH2Cl2* had the program's warning on its electronic state: unconfirmed state.", "Cl* has no spin in r²SCAN+rVV10, which would make the slab a stronger magnet. Its energy includes rev-vdW-DF2's change with spin less the clean slab's, of -0.03 eV.", "Cl* had the program's warning on its electronic state: unconfirmed state.", "SiH2Cl* has no spin in r²SCAN+rVV10, which would make the slab a stronger magnet. Its energy includes rev-vdW-DF2's change with spin less the clean slab's, of -0.01 eV.", "SiH2Cl* had the program's warning on its electronic state: unconfirmed state.", "The top has no spin in r²SCAN+rVV10, which would make the slab a stronger magnet. Its energy includes rev-vdW-DF2's change with spin less the clean slab's, of -0.01 eV.", "The top had the program's warning on its electronic state: unconfirmed state.", "On PET-MAD the molecule broke as it landed in 50 of 112 tries, so it probably also has a faster way to split than this one."]}, "run_times": ["a search for a fragment's poses with the learned potential PET-MAD (95 atoms): 859 s on 16 vCPUs (AMD EPYC).", "a search for a step's saddles with the learned potential PET-MAD (95 atoms): 836 s on 16 vCPUs (AMD EPYC).", "rev-vdW-DF2 search for a saddle and its ends in our DFT code, with the learned potential PET-MAD choosing the steps, 2 runs (95 atoms): 1,989 to 7,004 s each on 16 vCPUs (AMD EPYC, Intel Xeon).", "rev-vdW-DF2 relaxation of a slab in our DFT code (90 atoms): 360 s on 16 vCPUs (AMD EPYC).", "rev-vdW-DF2 single point on a slab in our DFT code, with a search for lower electronic states, 5 runs (90 to 95 atoms): 38 to 9,352 s each on 16 vCPUs (AMD EPYC, Intel Xeon).", "r²SCAN+rVV10 single point on a slab in our DFT code, with a search for lower electronic states, 2 runs (90 to 95 atoms): 254 to 334 s each on 16 vCPUs (AMD EPYC, Intel Xeon).", "optB88-vdW single point on a slab in our DFT code, with a search for lower electronic states, 2 runs (90 to 95 atoms): 889 to 2,076 s each on 16 vCPUs (AMD EPYC).", "RPBE single point on a slab in our DFT code, with a search for lower electronic states, 2 runs (90 to 95 atoms): 1,175 to 1,819 s each on 16 vCPUs (AMD EPYC, Intel Xeon).", "searches for saddles and their ends with a learned potential, and not DFT (95 atoms): 26 s on one shared H100.", "rev-vdW-DF2 force constants of an adsorbate by finite differences in our DFT code (95 atoms): 1,566 s on 16 vCPUs (AMD EPYC)."]}